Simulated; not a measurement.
{"formula": "Ba2MgWO6", "space_group": "Fm-3m", "property": "the electronic and static permittivities, Born charges and optical vibrations at Γ", "method": {"name": "the dielectric response, starting from the crystal as relaxed in PBE", "program": "our DFT code", "run_in": "PBE", "as_run": ["Our DFT code calculated the response to a field and the vibrations at Γ by perturbation theory in PBE, for the relaxed crystal."], "by_quantity": ["birefringence: PBE, of the electrons alone, at long wavelengths; in size", "refractive index: PBE, of the electrons alone, at long wavelengths"], "in_general": "Perturbation theory gives the electronic permittivity and, except in most magnets, the Born charges. Where it can't take the ground state's functional, another stands in. Harmonic vibrations give the ions' part. Against measurements, r²SCAN's electronic permittivity was typically 5% off (HSE06's 2%), at worst 31% high or 66% low, and the top frequency 3%. Across 120 crystals, r²SCAN's static permittivity was typically 4% off below 20, and 21% above. Our DFT code gives the electrons' response and force constants. A repeat uses VASP. Our own scripts take slopes where runs give only forces or Berry phases, impose symmetry and sum rules, find the modes, and apply Gonze and Lee's formulas."}, "notes": ["Our DFT code calculated the response to a field and the vibrations at Γ by perturbation theory in PBE, for the relaxed crystal."], "structure": {"cell": {"a": 8.174}, "sites": [["Ba", "8c", 0.25, 0.25, 0.25], ["Mg", "4a", 0, 0, 0], ["W", "4b", 0.5, 0.5, 0.5], ["O", "24e", 0.262, 0, 0]], "relaxed_in": "PBE", "starting_structure": "a measured one from the Crystallography Open Database"}, "values": {"electronic_permittivity": 4.52, "static_permittivity": 24.7, "refractive_index": 2.125, "birefringence": 0, "lowest_optical_vibration_at_Γ_in_cm⁻¹": 112, "highest_vibration_at_Γ_without_the_longitudinal_shift_in_cm⁻¹": 778, "highest_vibration_at_Γ_with_the_longitudinal_shift_in_cm⁻¹": 778}, "notes_on_the_results": {"notes": ["Electronic permittivity ε∞, with the ions held: 4.52. Well below the gap and above the vibrations, the mean gives a refractive index of 2.125.", "Born charges in e, as means over directions: Ba +2.82, Mg +2.93, W +6.45, O −2.50 (principal values −3.70, −1.90 and −1.90).", "Static permittivity, with the ions free and the cell held: 24.7. Of the 20.2 that the ions add to the mean, 9.77 comes from the vibration at 268 cm⁻¹ (kinetic energy 54% Mg and 38% O) and 8.77 from that at 121 cm⁻¹ (52% Ba, 28% W and 20% O). The polar vibrations' mean frequency, weighted by what each adds and taken over inverse squares, is 165 cm⁻¹.", "Optical vibrations at Γ, without the longitudinal shift, in cm⁻¹: 112 (×3), 119 (×3), 121* (×3), 253 (×3), 268* (×3), 313* (×3), 420 (×3), 532 (×2), 568* (×3), 778. Those marked * are infrared-active. The lowest one's kinetic energy is 100% Ba, and the highest one's 100% O. With the field that a long polar wave brings, the polar vibrations reach 674 cm⁻¹ at most, so the highest frequency is still the 778 of one that isn't polar."]}, "run_times": {"this_calculation": ["Our DFT code, PBE DFPT Γ-point phonons, permittivity and Born charges with their ground state (10 atoms, 5×5×5 k-mesh, 6×6×6 k-mesh for the field's response in a reduced basis): 2.5 min on 4 vCPUs (AMD EPYC)."]}}